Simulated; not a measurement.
{"formula": "KMg2ReN4", "space_group": "Pmn2_1", "property": "electric field gradients and quadrupole couplings", "method": {"name": "r²SCAN", "program": "dft", "known_error": "In our tests on 74 crystals, 83 quadrupole couplings of various elements lay typically 10% from the measured ones, and within 25% four times in five, though small ones can be far off."}, "notes": ["The gradients are for atoms at rest. Vzz is the tensor's principal value of largest size. A coupling is the size of eQVzz/h, for the isotope's tabulated quadrupole moment Q (Stone, IAEA, INDC(NDS)-0833, 2021). A site's number counts its element's sites in the structure's order. The gradients are calculated with harder PAW data than usual, which can change the gradients at elements other than Re by about a tenth.", "Spin–orbit coupling is left out, which can move the gradients at and beside Re. In our tests it moved some heavy elements' by next to nothing, and Bi's in Bi₂Se₃ by over half.", "The remaining notes are on the crystal's structure and ground state.", "The gap in r²SCAN is typically 20 to 30% too narrow, by our tests."], "caution": "Some of these results are doubtful; see the notes after them.", "structure": {"cell": {"a": 7.554, "b": 5.6, "c": 5.539}, "sites": [["K", "2a", 0, 0.192, 0], ["Mg", "4b", 0.2457, 0.3236, 0.4916], ["Re", "2a", 0, 0.7972, 0.4852], ["N", "2a", 0, 0.1231, 0.5186], ["N", "2a", 0, 0.7284, 0.164], ["N", "4b", 0.1904, 0.6632, 0.6266]], "relaxed_in": "r²SCAN", "starting_structure": "a calculated one from the Alexandria database"}, "values": {"sites": {"K": {"Vzz_1e21_V_per_m2": 2.4, "asymmetry": 0.21, "isotope": "39K", "quadrupole_coupling_size_MHz": 3.5, "highest_NQR_line_MHz": 1.76}, "Mg": {"Vzz_1e21_V_per_m2": 1.35, "asymmetry": 0.11, "isotope": "25Mg", "quadrupole_coupling_size_MHz": 6.49, "highest_NQR_line_MHz": 1.94}, "Re": {"Vzz_1e21_V_per_m2": -20.1, "asymmetry": 0.33, "Vzz_axis": "at 54° to its shortest bond (to N)", "isotope": "187Re", "quadrupole_coupling_size_MHz": 945, "highest_NQR_line_MHz": 278}, "N1": {"Vzz_1e21_V_per_m2": 1.27, "asymmetry": 0.98, "isotope": "14N", "quadrupole_coupling_size_MHz": 0.629, "highest_NQR_line_MHz": 0.626}, "N2": {"Vzz_1e21_V_per_m2": 0.97, "asymmetry": 0.7, "isotope": "14N", "quadrupole_coupling_size_MHz": 0.48, "highest_NQR_line_MHz": 0.444}, "N3": {"Vzz_1e21_V_per_m2": -1.06, "asymmetry": 0.34, "isotope": "14N", "quadrupole_coupling_size_MHz": 0.522, "highest_NQR_line_MHz": 0.437}}}, "ground_state": {"method": "r²SCAN", "program": "dft", "energy_above_hull_meV_per_atom": 0, "magnetic_order": "none"}, "notes_on_the_results": {"notes": ["By Löwdin's projections, Re's d orbitals hold 5.03 electrons, and dxy + dx²−y² − (dxz + dyz)/2 − dz² is −0.08, with z along the axis of Vzz. These counts move charge from anions to cations, so they compare only between sites with like neighbours, and to about 0.03 electron. A positive imbalance makes Vzz more positive, but uneven p orbitals, which aren't counted, often outweigh it.", "Where the asymmetry is near 1, Vzz's sign and axis say little."]}, "run_times": {"this_property": ["r²SCAN single point with electric field gradients (16 atoms, 180 k-points, 800 eV cutoff): 67 s on 4 vCPUs (AMD EPYC).", "r²SCAN single point (16 atoms, 180 k-points): 71 s on 4 vCPUs (Intel Xeon).", "Together these used 9.2 vCPU-minutes."]}}